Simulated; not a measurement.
{"material": "amorphous Sb₂₆Ge₁₈Se₅₆", "nominal_atomic_percent": {"Ge": 18.0, "Sb": 26.0, "Se": 56.0}, "how_its_cells_were_made": "A learned potential (a NEP) cooled 6 melts of about 100 atoms (starting temperature 1200 K) at 0.7 K/ps, under 0.3 GPa, and another, PET-MAD, annealed them. VASP, in r²SCAN+rVV10 without spin, then relaxed each glass's atoms and volume at 0 K. The melts were cooled under a load, which was chosen to bring six trial glasses near their measured densities. So fast a quench leaves more disorder than a real glass has, and the composition may really crystallise or unmix.", "cell": "Number 4 of 6. One cell's values scatter about the glass's.", "atoms_in_the_cell": {"Ge": 18, "Sb": 26, "Se": 56}, "structure": {"method": "A learned potential's quench, last relaxed in r²SCAN+rVV10 by our DFT code.", "cubic_cell_side_angstrom": 14.428, "positions_angstrom": {"Ge": [[2.63, 10.27, 7.69], [4.55, 11.93, 5.43], [4.84, 9.19, 8.3], [13.66, 10.5, 9.19], [8.04, 12.31, 3.98], [9.62, 9.46, 9.76], [10.43, 5.7, 4.98], [0.55, 9.48, 2.07], [13.49, 2.3, 10.52], [9.1, 7.47, 12.59], [2.1, 3.52, 1.23], [4.39, 11.66, 13.03], [9.26, 1.06, 1.89], [10.33, 8.72, 3.01], [7.49, 1.18, 5.05], [11.94, 13.31, 10.64], [6.8, 9.51, 14.42], [1.41, 12.14, 0.78]], "Sb": [[2.7, 7.46, 5.02], [0.37, 6.53, 9.81], [5.58, 1.02, 11.77], [11.76, 5.49, 8.14], [9.9, 5.29, 1.16], [4.2, 4.71, 10.47], [13.87, 5.99, 4.91], [8.13, 12.57, 11.28], [7.08, 7.14, 9.63], [13.77, 4.93, 13.66], [5.33, 3.95, 0.35], [3.25, 8.53, 11.15], [7.3, 8.76, 5.42], [10.42, 1.55, 13.09], [13.07, 1.23, 6.9], [8.51, 6.63, 3.51], [13.93, 13.07, 5.96], [11.08, 8.87, 13.72], [3.93, 7.54, 2.4], [2.13, 13.26, 10.49], [10.82, 0.6, 8.6], [5.9, 0.18, 7.97], [5.57, 11.96, 3.0], [12.55, 12.3, 2.31], [3.43, 4.6, 5.05], [3.9, 0.07, 5.82]], "Se": [[0.58, 8.97, 7.92], [7.98, 1.91, 0.12], [14.41, 2.76, 0.49], [11.35, 4.32, 13.03], [2.66, 10.71, 2.2], [6.08, 10.98, 7.05], [7.78, 9.39, 12.0], [5.53, 0.73, 3.79], [8.38, 13.62, 5.94], [13.47, 10.24, 3.72], [4.21, 1.45, 9.53], [7.89, 6.4, 14.35], [0.43, 1.34, 8.84], [3.8, 1.9, 0.86], [9.19, 13.11, 2.04], [0.31, 13.75, 2.07], [2.58, 10.61, 5.32], [11.46, 1.25, 1.04], [3.65, 9.5, 13.57], [6.11, 9.35, 2.87], [9.32, 9.89, 0.96], [9.14, 2.38, 3.86], [12.09, 9.04, 10.16], [0.5, 11.3, 11.08], [11.33, 2.95, 9.72], [11.84, 7.42, 6.04], [13.09, 0.67, 12.18], [4.89, 7.46, 6.49], [9.94, 4.26, 6.8], [2.72, 6.33, 8.81], [3.04, 5.26, 14.33], [6.19, 3.49, 12.24], [9.36, 10.48, 4.77], [12.4, 11.78, 7.65], [10.3, 13.09, 12.66], [0.49, 4.06, 11.34], [2.74, 13.32, 13.67], [14.29, 10.49, 14.42], [14.03, 4.61, 7.13], [5.15, 5.28, 3.23], [4.97, 6.74, 11.98], [7.87, 0.71, 10.61], [8.78, 8.08, 7.69], [6.42, 12.07, 14.15], [9.14, 5.96, 10.78], [6.16, 4.86, 8.77], [12.08, 4.55, 3.65], [11.84, 7.09, 1.01], [11.83, 13.5, 4.48], [9.36, 11.82, 9.1], [1.45, 3.7, 3.55], [2.14, 12.63, 7.97], [6.94, 2.37, 6.98], [4.52, 12.02, 10.68], [0.93, 7.21, 2.07], [1.01, 7.61, 12.08]]}}, "density": {"method": "The volume that VASP's r²SCAN+rVV10 gave after the learned potential's quench.", "known_error": "It was about 4% under the measured density in 32 chalcogenide glasses and films.", "g_per_cm3": 4.92}, "thermal_conductivity": {"method": "Calculated by the harmonic theory of Allen and Feldman, in r²SCAN+rVV10 without spin, by our plane-wave PAW DFT code. That relaxed the cell's atoms again at its volume, to 0.003 eV/Å, and found its force constants by perturbation theory, at 300 eV and Γ. They were interpolated to 4×4×4 wavevectors. The long-ranged forces of the Born charges are left out in this cell, and the levels there are smeared by 0.05 eV. A mode's diffusivity sums its couplings to the others by the heat flux, and we gave that sum's delta function a Gaussian's standard deviation of 0.37 meV, which is four spacings of the lower half of the modes. The modes have Bose–Einstein statistics, and the structure is frozen at every temperature. Anharmonicity, the long free paths of sound waves, any electrons' heat and a film's interfaces are left out.", "known_error": "It usually reads low, and it failed its check on changes. For about 35 chalcogenide glasses and films at room temperature, it gave a median of about 0.75 of the measured value, and 0.6 to 1.15 for eight in ten. Most bulk selenides read about 0.7, as did Ge₂Sb₂Te₅, the best-measured film, while one laboratory's films and two Te-rich glasses mostly read high. It followed the changes among bulk Ge–Ga–Se glasses, but among like tellurides it did worse than assuming none. Other temperatures are unchecked, and many such glasses soften or crystallise below 600 K.", "at_300_k_w_per_m_k": 0.152, "along_x_y_and_z_at_300_k_w_per_m_k": [0.147, 0.137, 0.172], "by_temperature_w_per_m_k": {"100 K": 0.137, "150 K": 0.146, "200 K": 0.149, "250 K": 0.151, "300 K": 0.152, "400 K": 0.153, "500 K": 0.153, "600 K": 0.154}, "notes_on_the_results": {"cautions": ["Its response to a field was very uneven, or off by over 10% by the program's estimate, so it was run again without the field."]}}, "run_times": ["r²SCAN+rVV10 relaxation, perturbation theory with a field and Allen–Feldman sums in our DFT code (100 atoms): 1,212 s on 16 vCPUs (AMD EPYC).", "r²SCAN+rVV10 relaxation, perturbation theory and Allen–Feldman sums in our DFT code (100 atoms): 905 s on 16 vCPUs (AMD EPYC)."]}